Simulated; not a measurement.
{"formula": "CuHgSeBr", "space_group": "Pmma", "property": "relaxed structure and formation energy", "method": {"name": "r²SCAN+rVV10", "program": "dft", "known_error": "On compounds with a large volume per atom in our tests, it missed measured formation enthalpies by 0.06 eV per atom and volumes by 1.7% on average. Its competing phases and elements may have used any of our builds. Put on one zero, their energies agreed within 0.13 meV per atom in nine of ten, but about one magnetic run in fifty ended in another state."}, "notes": ["The values with spin–orbit coupling rest on a further run, with no atom moved. All the others leave it out.", "The hull is built from a list of measured and predicted phases of these elements, in the same method. Most of those were relaxed by a learned potential and then loosely by DFT, which in a few left the potential's cell as it was.", "In our tests the cohesive energies of 22 transition metals missed by 0.4 eV per atom on average, and a compound carries its elements' errors in proportion.", "A label such as Hg1 counts that element's sites, in the structure's order.", "Our list of phases has no other structure of this formula, so none was compared.", "r²SCAN binds monovalent Cu in halides too weakly against divalent Cu and the metal, by 0.3 to 0.5 eV for each Cu atom in our tests against measurement. So it makes the real CuCl, CuBr and CuI unstable, and halides with less Cu too stable.", "r²SCAN+rVV10 puts Cu's and Ag's filled d levels too high, so such a compound's gap is typically 0.6 to 1.1 eV too narrow, and can close."], "structure": {"cell": {"a": 9.883, "b": 4.264, "c": 9.631}, "sites": [["Cu", "4i", 0.1109, 0, 0.279], ["Hg", "2b", 0, 0.5, 0], ["Hg", "2f", 0.25, 0.5, 0.7152], ["Se", "4j", -0.004, 0.5, 0.7399], ["Br", "2e", 0.25, 0, 0.0486], ["Br", "2e", 0.25, 0, 0.4878]], "relaxed_in": "r²SCAN+rVV10", "before_relaxation": {"source": "a measured one from the Crystallography Open Database", "space_group": "Pmma", "cell": {"a": 10.201, "b": 4.312, "c": 9.256}, "sites": [["Cu", "4i", 0.0925, 0, 0.2837], ["Hg", "2b", 0, 0.5, 0], ["Hg", "2f", 0.25, 0.5, 0.7178], ["Se", "4j", 0.0078, 0.5, 0.7341], ["Br", "2e", 0.25, 0, 0.0377], ["Br", "2e", 0.25, 0, 0.4812]]}}, "values": {"formation_energy_eV_per_atom": -0.334, "energy_above_hull_meV_per_atom": 23, "cohesive_energy_eV_per_atom": 2.6, "band_gap_eV": 0.87, "gap_is_direct": true, "least_direct_gap_eV": 0.87, "density_g_per_cm3": 6.92, "volume_Å3_per_atom": 25.37, "magnetic_order": "none", "formation_energy_with_spin_orbit_eV_per_atom": -0.333, "band_gap_with_spin_orbit_eV": 0.88, "least_direct_gap_with_spin_orbit_eV": 0.88, "dimensions_of_bonding": 3, "is_polar": false, "nearest_neighbours_Å": {"Cu–Se": 2.39, "Cu–Br": 2.44, "Hg–Se": 2.51}, "neighbours": {"Cu": "2 Se at 2.39 Å, 2 Br at 2.44 and 2.61 Å and 1 Cu at 2.75 Å [CuSe₂Br₂ tetrahedron, angles 100 to 127°]", "Hg1": "2 Se at 2.51 Å (180° apart) and 4 Br at 3.30 Å", "Hg2": "2 Se at 2.52 Å (169° apart) and 2 Br at 3.06 Å [HgSe₂Br₂, with angles of 88, 94 and 169°]", "Se": "2 Cu at 2.39 Å and 2 Hg at 2.51 and 2.52 Å", "Br1": "2 Cu at 2.61 Å (64° apart) and 4 Hg at 3.30 Å", "Br2": "2 Cu at 2.44 Å (69° apart) and 2 Hg at 3.06 Å"}, "shortest_distances_of_other_pairs_Å": {"Cu–Hg": 3.6, "Hg–Hg": 3.69}, "lowest_mixture_of_other_formulas": [{"formula": "Hg3Se2Br2", "space_group": "C2/m", "share_of_atoms": 0.389, "formation_energy_eV_per_atom": -0.441, "structure_is_from": "the Materials Project"}, {"formula": "Cu3Se2", "space_group": "P-42_1m", "share_of_atoms": 0.347, "formation_energy_eV_per_atom": -0.182, "structure_is_from": "the Materials Project"}, {"formula": "HgBr", "space_group": "I4/mmm", "share_of_atoms": 0.167, "formation_energy_eV_per_atom": -0.492, "structure_is_from": "the Materials Project"}, {"formula": "Cu3Br4", "space_group": "P-43m", "share_of_atoms": 0.097, "formation_energy_eV_per_atom": -0.405, "structure_is_from": "OQMD"}], "energy_above_that_mixture_meV_per_atom": 23}, "measured": ["Measured at an unlisted temperature: a = 10.201 Å, b = 4.312 Å and c = 9.256 Å (Beck et al., Zeitschrift für anorganische und allgemeine Chemie 627, 2289, 2001; COD 1534975). The relaxed volume is 0.3% smaller. In the measured cell, the relaxed fractional coordinates put every atom within 0.20 Å of its measured place. One Cu atom's 2 nearest Br in the measured crystal lie at a mean of 2.61 Å, and in the relaxed one the same atoms lie at a mean of 2.52 Å. Either the calculation or the measurement may be at fault, since published coordinates are often much less sure than the cell.", "Measured on CuHgSeBr (orthorhombic): density 6.9 g/cm³ (X-ray density from lattice parameters, X-ray diffraction).", "Measured: volume 25.45 Å³/atom (diffraction)."], "notes_on_the_results": {"notes": ["DFT reaches this structure both by itself and after a learned potential has taken the relaxation's first steps. No distortion of lower symmetry was looked for, except any that an order of spins or orbitals brings, so the crystal may be unstable against one.", "Through its 2 Se and 2 Br, Cu shares edges with 1 Cu and 2 Hg, and corners with 2 Cu (Cu–Se–Cu 127°) and 6 Hg. Through its 2 Se and 4 Br, Hg1 shares edges with 4 Cu and 4 Hg, and corners with 4 Cu and 6 Hg (Hg–Se/Br–Hg 94 to 164°). Through its 2 Se and 2 Br, Hg2 shares corners with 8 Cu and 4 Hg (Hg–Se/Br–Hg 88 to 94°).", "The formation energy is relative to fcc Cu, solid Hg, trigonal Se and solid Br₂.", "No moments survive from a start with parallel spins.", "The band gap is direct, at Γ."]}, "run_times": {"relaxation_and_ground_state": ["r²SCAN+rVV10 single point, 2 runs (16 atoms): 9 s (96 k-points) and 11 s (24 k-points, spin-polarised) on 16 vCPUs (AMD EPYC).", "r²SCAN+rVV10 single point, 2 runs (16 atoms): 19 s (32 k-points) and 30 s (96 k-points) on 4 vCPUs (AMD EPYC).", "r²SCAN+rVV10 single point (16 atoms, 24 k-points, spin-polarised): 3 s on one H100 GPU.", "r²SCAN+rVV10 relaxation (16 atoms, 40 k-points, 9 steps): 17 s on 16 vCPUs (AMD EPYC).", "r²SCAN+rVV10 relaxation, 2 runs (16 atoms): 17 s (24 k-points, 2 steps) and 32 s (16 k-points, 8 steps) on 4 vCPUs (Intel Xeon).", "r²SCAN+rVV10 relaxation (16 atoms, 108 k-points, 2 steps): 3 s on one H100 GPU.", "r²SCAN+rVV10 single point with band energies (16 atoms, 72 k-points, bands at 81 k-points): 28 s on 16 vCPUs (AMD EPYC).", "r²SCAN+rVV10 single point with band energies (16 atoms, 72 k-points, bands at 4 k-points): 28 s on 4 vCPUs (AMD EPYC).", "r²SCAN+rVV10+SOC single point with band energies (16 atoms, 32 k-points, bands at 12 k-points): 32 s on 16 vCPUs (AMD EPYC).", "Together these used 34 vCPU-minutes and 7 s of an H100."]}}